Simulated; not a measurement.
{"series": "Mn adatoms on Mo(110), under strain", "what_changes": "the biaxial strain", "about": "These values are gathered from the members' own records, and the series may have further members that aren't given here. A pair of members is compared in the methods that have both. The methods disagree on it if two put it in opposite orders, each by more than any stated margin, and it's otherwise too close to tell if one is within that margin. Signs are counted likewise. A percentage is null where the mean size is within the margin. Agreement between methods doesn't show that they're right.", "quantities": [{"quantity": "barrier for hopping, in the easiest direction, in eV", "methods_and_checks": [{"for": ["3% of biaxial compression", "1.5% of biaxial compression", "1.5% of biaxial tension", "3% of biaxial tension"], "about": "Plane-wave PAW in the DFT code. Sites and paths were searched on a learned potential that was corrected to each member's first method, and were converged in every semilocal one, while any hybrid's values are single points. A barrier for hopping is the highest saddle on the lowest route that was found from the adatom's lowest site to a copy of it, less that site's energy. On flat faces, mostly of metals, r²SCAN+rVV10's barriers have a median error of 26% against 87 measurements, which misses our mark of 20%. No strained, capped, alloyed or partly covered metal was among them."}, {"for": ["no strain"], "about": "Plane-wave PAW in the DFT code. Sites and paths were searched on a learned potential that was corrected to each member's first method, and were converged in every semilocal one, while any hybrid's values are single points. A barrier for hopping is the highest saddle on the lowest route that was found from the adatom's lowest site to a copy of it, less that site's energy. On flat faces, mostly of metals, r²SCAN+rVV10's barriers have a median error of 26% against 87 measurements, which misses our mark of 20%."}], "members": [{"member": "3% of biaxial compression", "r²SCAN+rVV10": 0.261, "PBEsol": 0.297, "RPBE": 0.25}, {"member": "1.5% of biaxial compression", "r²SCAN+rVV10": 0.266, "PBEsol": 0.305, "RPBE": 0.254}, {"member": "no strain", "r²SCAN+rVV10": 0.27, "PBEsol": 0.31, "RPBE": 0.256}, {"member": "1.5% of biaxial tension", "r²SCAN+rVV10": 0.271, "PBEsol": 0.31, "RPBE": 0.255}, {"member": "3% of biaxial tension", "r²SCAN+rVV10": 0.27, "PBEsol": 0.307, "RPBE": 0.25}], "agreement": {"margin": 0.02, "all methods": {"on_each_member's_sign": {"agree": 5, "disagree": 0}, "on_each_pair's_order": {"agree": 0, "disagree": 0, "too_close_to_tell": 10}}, "PBEsol against r²SCAN+rVV10": {"on_each_member's_sign": {"agree": 5, "disagree": 0}, "on_each_pair's_order": {"agree": 0, "disagree": 0, "too_close_to_tell": 10}, "mean_difference": 0.0382, "mean_absolute_difference_as_percent_of_the_mean_size": 14.3, "mean_absolute_difference_in_changes_between_members_as_percent_of_their_mean_size": null}, "RPBE against r²SCAN+rVV10": {"on_each_member's_sign": {"agree": 5, "disagree": 0}, "on_each_pair's_order": {"agree": 0, "disagree": 0, "too_close_to_tell": 10}, "mean_difference": -0.0146, "mean_absolute_difference_as_percent_of_the_mean_size": 5.5, "mean_absolute_difference_in_changes_between_members_as_percent_of_their_mean_size": null}}}, {"quantity": "adsorption energy, in eV", "methods_and_checks": ["Plane-wave PAW in the DFT code. Sites and paths were searched on a learned potential that was corrected to each member's first method, and were converged in every semilocal one, while any hybrid's values are single points. An adsorption energy is from the clean slab and the free atom, and is negative where the atom binds. Against 26 measured adsorption energies of metal atoms, nearly all on metals, r²SCAN+rVV10's median error is 26% (0.53 eV; always guessing the measured median gives 15%), and it binds too strongly in 21. That misses our mark of 10%."], "members": [{"member": "3% of biaxial compression", "r²SCAN+rVV10": -3.317, "PBEsol": -3.711, "RPBE": -2.867}, {"member": "1.5% of biaxial compression", "r²SCAN+rVV10": -3.324, "PBEsol": -3.705, "RPBE": -2.858}, {"member": "no strain", "r²SCAN+rVV10": -3.312, "PBEsol": -3.694, "RPBE": -2.84}, {"member": "1.5% of biaxial tension", "r²SCAN+rVV10": -3.315, "PBEsol": -3.702, "RPBE": -2.843}, {"member": "3% of biaxial tension", "r²SCAN+rVV10": -3.321, "PBEsol": -3.714, "RPBE": -2.843}], "agreement": {"margin": 0.02, "all methods": {"on_each_member's_sign": {"agree": 5, "disagree": 0}, "on_each_pair's_order": {"agree": 0, "disagree": 0, "too_close_to_tell": 10}}, "PBEsol against r²SCAN+rVV10": {"on_each_member's_sign": {"agree": 5, "disagree": 0}, "on_each_pair's_order": {"agree": 0, "disagree": 0, "too_close_to_tell": 10}, "mean_difference": -0.387, "mean_absolute_difference_as_percent_of_the_mean_size": 11.7, "mean_absolute_difference_in_changes_between_members_as_percent_of_their_mean_size": null}, "RPBE against r²SCAN+rVV10": {"on_each_member's_sign": {"agree": 5, "disagree": 0}, "on_each_pair's_order": {"agree": 0, "disagree": 0, "too_close_to_tell": 10}, "mean_difference": 0.468, "mean_absolute_difference_as_percent_of_the_mean_size": 14.1, "mean_absolute_difference_in_changes_between_members_as_percent_of_their_mean_size": null}}}]}